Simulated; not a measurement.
{"conductor": "AuAl2 (fluorite)", "space_group": "Fm-3m (225)", "shape": "a free-standing wire along [110]", "atoms_in_the_bare_cut's_repeat": "Al7Au4", "nominal_diameter_nm_at_r²SCAN's_lattice": 0.77, "series": ["The wires of AuAl2 (fluorite) along [110]", "Conductors' bare wires of about 0.8 nm in diameter"], "about": "The ballistic conductance counts the channels that are open along the current, with the atoms at rest. It's the most that this perfect periodic structure could pass, with ideal contacts, and isn't a resistivity: a real line conducts far less once it's longer than a mean free path, and roughness can scatter its surface's states most.", "method": "Plane-wave PAW DFT in VASP, in r²SCAN, PBEsol, RPBE and PBEsol+SOC, at 450 eV, with the datasets Al and Au, about 11 Å of vacuum and no dipole correction. The structure is r²SCAN's, and in PBEsol and RPBE it's scaled evenly to that method's own bulk volume, without being relaxed again. PBEsol+SOC adds spin–orbit coupling to PBEsol's converged potential, without further self-consistency. The self-consistent run, which gives the work function, has a Gaussian smearing of 0.06 eV, and k-points that span 60 Å or more. In its fixed potential we took the bands and their slopes at 63 k-points in r²SCAN, on a mesh that is 5 times as fine near the Fermi level. Our own script then continued each level linearly across its cell of that mesh, found the chemical potential at 300 K, and averaged the number of open channels over the electrons' energies. The bulk's values are calculated likewise, along the same direction. The nominal diameter and cross-section are those of a cylinder that holds the conductor's atoms at the bulk's mean volume for an atom. The excess energy is at 0 K, over as much of the bulk crystal as its atoms make, with the rest as Au metal. That is a lower bound, as the conductor may form a richer compound before it can stand beside that element. 1 fΩ m² is 10⁻¹⁵ Ω m², and one quantum is 77.5 µS.", "structure_found_by": "Of the round cuts of about this diameter through the crystal, we took the one that breaks the fewest bonds for its girth and keeps near the formula, by a count of bonds and not by DFT. It keeps r²SCAN's bulk lattice along its axis, in the shortest repeat. PBEsol relaxed all its atoms, both as cut and from a shaken start with no symmetry. The shaken one ended no lower, to within 5 meV, so r²SCAN then relaxed the other. Longer repeats and other packings weren't searched, so it needn't be the lowest form, and a real wire might reconstruct or break up. r²SCAN's relaxation has 0.1 eV of smearing, and k-points that span 80 Å or more. With those it also tried a start with parallel moments and one with mixed signs. No moment of 0.1 μB stayed that lowers the cell by 3 meV, so the final runs start with no spin. r²SCAN was also searched again with its final run's settings, from parallel and mixed moments, and the lowest settled state is taken if it's over 3 meV lower, in that method alone and with no further relaxation.", "tests": "Our sums gave free electrons' exact conductance within 1% in one, two and three dimensions, but they can miscount at a node or a small gap, usually upwards, unless the mesh there is very fine. Several metals' bulk conductances are within about 1% of those that a second code, our DFT code, gave by another method, and CoSi's and CuAl2's within 3%. A finer mesh moved most tested bulks' by at most about 1%. In six wires, of Cu, Ru, Mo, NiAl, CoSi and NbAs, a cutoff of 600 eV, 5 Å more vacuum or denser k-points in the self-consistent run moved r²SCAN's conductance by at most 1.3%, its excess energy by 0.2% and its work function by 0.09 eV (2%). Two other settings matter more. ", "lab_check": "The conductance hasn't been checked against measurements. The work functions missed our check, on 24 clean faces of ten elements, in films of 1.5 nm or more, against Derry, Kern and Worth's recommended values (as arXiv:1902.07811 quotes them). On average r²SCAN's were 0.28 eV (5.9%) off, PBEsol's 0.20 eV (4.2%) and RPBE's 0.41 eV (8.7%), mostly too low, where our mark was 5%. Their changes between faces were 38 to 43% off, against a mark of 35%, though about 89% had the right sign.", "results": {"r²SCAN": {"ballistic_conductance_along": {"[110]": {"in_quanta_of_2e2_over_h": 4.55, "per_area_of_the_cross_section_per_fOhm_m2": 0.754, "the_bulk's_per_fOhm_m2": 0.712, "over_the_bulk's": 1.06, "quanta_with_the_chemical_potential_shifted_by_eV": {"-0.2": 4.11, "-0.1": 4.35, "+0.1": 4.8, "+0.2": 5.53}, "conductivity_over_the_bulk's_if_all_states_had_one_lifetime": 0.954}}, "density_of_states_at_the_chemical_potential_per_eV_and_atom_of_the_conductor": 0.471, "the_bulk's_density_of_states": 0.292, "work_function_eV": 4.28, "excess_energy_eV_per_atom": 0.745, "excess_energy_per_nominal_surface_J_m2": 1.28}, "PBEsol": {"lengths_scaled_by": 0.9993, "ballistic_conductance_along": {"[110]": {"in_quanta_of_2e2_over_h": 4.63, "per_area_of_the_cross_section_per_fOhm_m2": 0.769, "the_bulk's_per_fOhm_m2": 0.717, "over_the_bulk's": 1.07, "quanta_with_the_chemical_potential_shifted_by_eV": {"-0.2": 4.28, "-0.1": 4.68, "+0.1": 4.86, "+0.2": 6.41}, "conductivity_over_the_bulk's_if_all_states_had_one_lifetime": 0.975}}, "density_of_states_at_the_chemical_potential_per_eV_and_atom_of_the_conductor": 0.445, "the_bulk's_density_of_states": 0.302, "work_function_eV": 4.27, "excess_energy_eV_per_atom": 0.752, "excess_energy_per_nominal_surface_J_m2": 1.29}, "RPBE": {"lengths_scaled_by": 1.015, "ballistic_conductance_along": {"[110]": {"in_quanta_of_2e2_over_h": 4.71, "per_area_of_the_cross_section_per_fOhm_m2": 0.758, "the_bulk's_per_fOhm_m2": 0.698, "over_the_bulk's": 1.09, "quanta_with_the_chemical_potential_shifted_by_eV": {"-0.2": 4.03, "-0.1": 5.01, "+0.1": 4.92, "+0.2": 6.89}, "conductivity_over_the_bulk's_if_all_states_had_one_lifetime": 1.02}}, "density_of_states_at_the_chemical_potential_per_eV_and_atom_of_the_conductor": 0.393, "the_bulk's_density_of_states": 0.309, "work_function_eV": 4.15, "excess_energy_eV_per_atom": 0.568, "excess_energy_per_nominal_surface_J_m2": 0.94}, "PBEsol+SOC": {"lengths_scaled_by": 0.9993, "ballistic_conductance_along": {"[110]": {"in_quanta_of_2e2_over_h": 4.49, "per_area_of_the_cross_section_per_fOhm_m2": 0.745, "the_bulk's_per_fOhm_m2": 0.666, "over_the_bulk's": 1.12, "quanta_with_the_chemical_potential_shifted_by_eV": {"-0.2": 4.12, "-0.1": 3.17, "+0.1": 4.78, "+0.2": 5.85}, "conductivity_over_the_bulk's_if_all_states_had_one_lifetime": 0.934}}, "density_of_states_at_the_chemical_potential_per_eV_and_atom_of_the_conductor": 0.59, "the_bulk's_density_of_states": 0.302}}, "agreement_on_the_conductance_per_area": {"[110]": {"range_across_methods_as_percent_of_their_mean": 3, "it_is": "above the bulk's in every method"}}, "inside_the_wire": {"about": "In r²SCAN. The shares of the conductance along [110] weigh each state by its projections on the atoms' spheres, which favour d orbitals.", "a_bond_joins_atoms_of_the_ideal_cut_within_A": 3.12, "percent_of_the_bulk's_bonds_lost": 33, "mean_change_in_a_bond's_length_percent": -1.8, "widest_distance_across_between_nuclei_A": 6.9, "percent_of_atoms_that_lost_a_bond": 91, "percent_of_the_conductance_on_those": 96}, "structure_in_r²SCAN": {"repeat_A": [[4.2457, 0.0, 0.0]], "currents'_directions": {"[110]": [1.0, 0.0, 0.0]}, "atoms_A": [["Al", 0.0, 5.642, 8.91], ["Al", 0.0, 3.243, 7.212], ["Au", 0.0, 3.236, 9.811], ["Au", 0.0, 5.691, 6.34], ["Al", 2.123, 4.5, 10.599], ["Al", 2.123, 6.855, 7.27], ["Au", 2.124, 6.893, 9.794], ["Al", 2.123, 2.052, 9.028], ["Al", 2.123, 4.558, 5.485], ["Au", 2.123, 2.236, 6.501], ["Al", -0.001, 7.895, 10.502]]}, "run_times": ["r²SCAN relaxation of a bulk crystal, in VASP, 4 runs (1 to 3 atoms): 11 to 55 s each on 16 vCPUs (AMD EPYC, Intel Xeon).", "r²SCAN bands of a bulk crystal, in VASP (3 atoms): 250 s on 32 vCPUs (AMD EPYC).", "PBEsol relaxation of a bulk crystal, in VASP, 4 runs (1 to 3 atoms): 5 to 22 s each on 16 vCPUs (AMD EPYC, Intel Xeon).", "PBEsol bands of a bulk crystal, in VASP (3 atoms): 193 s on 32 vCPUs (AMD EPYC).", "RPBE relaxation of a bulk crystal, in VASP, 4 runs (1 to 3 atoms): 8 to 20 s each on 16 vCPUs (AMD EPYC, Intel Xeon).", "RPBE bands of a bulk crystal, in VASP (3 atoms): 157 s on 32 vCPUs (AMD EPYC).", "PBEsol bands with spin–orbit coupling of a bulk crystal, in VASP (3 atoms): 761 s on 32 vCPUs (Intel Xeon).", "PBEsol relaxation of a wire, in VASP, 2 runs (11 atoms): 70 to 87 s each on 32 vCPUs (AMD EPYC, Intel Xeon).", "r²SCAN relaxation of a wire, in VASP (11 atoms): 219 s on 32 vCPUs (AMD EPYC).", "r²SCAN single point of a wire, in VASP, 4 runs (11 atoms): 157 to 341 s each on 32 vCPUs (AMD EPYC, Intel Xeon).", "r²SCAN bands of a wire, in VASP (11 atoms): 322 s on 32 vCPUs (AMD EPYC).", "r²SCAN single point of a bulk crystal, in VASP, 2 runs (1 to 3 atoms): 37 to 100 s each on 16 vCPUs (AMD EPYC, Intel Xeon).", "PBEsol bands of a wire, in VASP (11 atoms): 242 s on 32 vCPUs (Intel Xeon).", "PBEsol single point of a bulk crystal, in VASP, 2 runs (1 to 3 atoms): 8 to 35 s each on 16 vCPUs (AMD EPYC, Intel Xeon).", "RPBE bands of a wire, in VASP (11 atoms): 325 s on 32 vCPUs (AMD EPYC).", "RPBE single point of a bulk crystal, in VASP, 2 runs (1 to 3 atoms): 7 to 45 s each on 16 vCPUs (Intel Xeon).", "PBEsol bands with spin–orbit coupling of a wire, in VASP (11 atoms): 1,008 s on 32 vCPUs (AMD EPYC)."]}